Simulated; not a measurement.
{"formula": "Y8PdS3", "space_group": "P6_3mc", "property": "relaxed structure and formation energy", "method": {"name": "r²SCAN+rVV10", "program": "dft", "known_error": "On compounds with a large volume per atom in our tests, it missed measured formation enthalpies by 0.06 eV per atom and volumes by 1.7% on average. Its competing phases and elements may have used any of our builds. Put on one zero, their energies agreed within 0.13 meV per atom in nine of ten, but about one magnetic run in fifty ended in another state."}, "notes": ["A learned potential took the relaxation's first steps, and DFT finished it. No distortion of lower symmetry was looked for, except any that an order of spins or orbitals brings, so the crystal may be unstable against one.", "The hull is built from a list of measured and predicted phases of these elements, in the same method. Most of those were relaxed by a learned potential and then loosely by DFT, which in a few left the potential's cell as it was.", "In our tests the cohesive energies of 22 transition metals missed by 0.4 eV per atom on average, and a compound carries its elements' errors in proportion.", "The states at the Fermi level are averaged over about 0.1 eV.", "A label such as Y1 counts that element's sites, in the structure's order.", "Our list of phases has no other structure of this formula, so none was compared."], "caution": "Some of these results are doubtful; see the notes after them.", "structure": {"cell": {"a": 7.661, "c": 12.673}, "sites": [["Y", "2a", 0, 0, 0], ["Y", "2b", "1/3", "2/3", 0.2409], ["Y", "6c", 0.1598, 0.8402, 0.7462], ["Y", "6c", 0.4945, 0.5055, 1.0015], ["Pd", "2b", "1/3", "2/3", 0.6303], ["S", "6c", 0.1695, 0.8305, 0.3739]], "relaxed_in": "r²SCAN+rVV10", "before_relaxation": {"source": "a calculated one from the Alexandria database", "space_group": "P6_3mc", "cell": {"a": 7.721, "c": 12.663}, "sites": [["Y", "2a", 0, 0, 0], ["Y", "2b", "1/3", "2/3", 0.2408], ["Y", "6c", 0.1595, 0.8405, 0.7461], ["Y", "6c", 0.4946, 0.5054, 0.9987], ["Pd", "2b", "1/3", "2/3", 0.6289], ["S", "6c", 0.1692, 0.8308, 0.3734]]}}, "values": {"formation_energy_eV_per_atom": -1.216, "energy_above_hull_meV_per_atom": 107, "cohesive_energy_eV_per_atom": 5.25, "band_gap_eV": 0.0, "states_at_fermi_level_per_eV_per_atom": 0.6, "unenhanced_sommerfeld_coefficient_mJ_per_K2_per_mol_of_atoms": 1.41, "density_g_per_cm3": 4.71, "volume_Å3_per_atom": 26.84, "magnetic_order": "ferrimagnetic", "kind_of_order_is_decided_in_this_method": false, "net_moment_μB_per_formula_unit": 0.01, "dimensions_of_bonding": 3, "is_polar": true, "nearest_neighbours_Å": {"Y–S": 2.72, "Y–Pd": 2.73}, "neighbours": {"Y1": "3 S at 2.76 Å [YS₃, with angles of 90°]", "Y2": "3 S at 2.75 Å [YS₃, with angles of 86°]", "Y3": "2 S at 2.72 Å, 1 Pd at 2.73 Å and 8 Y at 3.67 to 3.86 Å", "Y4": "2 S at 2.76 Å and 1 Pd at 2.81 Å", "Pd": "6 Y (3 at 2.73 and 3 at 2.81 Å) [octahedron]", "S": "6 Y (2 at 2.72, 1 at 2.75 and 3 at 2.76 Å) [SY₆ octahedron, angles 85 to 94°]"}, "lowest_mixture_of_other_formulas": [{"formula": "Y6PdS4", "space_group": "Cmcm", "share_of_atoms": 0.688, "formation_energy_eV_per_atom": -1.867, "structure_is_by_analogy": true}, {"formula": "Y", "share_of_atoms": 0.229}, {"formula": "Y3Pd", "space_group": "Pnma", "share_of_atoms": 0.083, "formation_energy_eV_per_atom": -0.468, "structure_is_from": "the Materials Project"}], "energy_above_that_mixture_meV_per_atom": 107}, "notes_on_the_results": {"notes": ["Through their 3 S, Y1 and Y2 each share edges with 3 Y, and corners with 9 Y (Y–S–Y 88 to 178°). Through their 2 S, Y3 and Y4 each share an edge with 1 Y, and corners with 8 Y (Y–S–Y 85 to 176°). That count leaves out Pd.", "The formation energy is relative to hcp Y (ferromagnetic in r²SCAN+rVV10, unlike the real metal; the moments lower that metal by about 40 meV per Y atom), fcc Pd (ferromagnetic in r²SCAN+rVV10, unlike the real metal; the moments lower that metal by about 10 meV per Pd atom) and orthorhombic S₈.", "The magnetic order is undecided, since the lowest states are too close to rank with confidence. DFT often gives a metal weak moments that the real one lacks, so this one's may not be real."]}, "run_times": {"relaxation_and_ground_state": ["The learned potential PET-MAD, first guess at the structure, which DFT may not use (24 atoms): 19 s on 4 vCPUs (AMD EPYC).", "r²SCAN+rVV10 single point (24 atoms, 18 k-points, spin-polarised): 61 s on 4 vCPUs (AMD EPYC).", "r²SCAN+rVV10 single point, 5 runs (24 atoms): from 23 s (75 k-points, spin-polarised, light settings) to 71 s (196 k-points, spin-polarised) on 16 vCPUs, summing to 3.2 min.", "r²SCAN+rVV10 relaxation, 2 runs (24 atoms, 75 k-points): 36 s (5 steps) and 6.1 min (spin-polarised, 6 steps) on 16 vCPUs (Intel Xeon).", "r²SCAN+rVV10 single point with band energies (24 atoms, 196 k-points, bands at 60 k-points, spin-polarised): 4.1 min on 16 vCPUs (Intel Xeon).", "Together these used 3.8 vCPU-hours."]}}